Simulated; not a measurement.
{"formula": "K3PaF7", "space_group": "Cm", "property": "refractive index and optical absorption", "method": {"name": "r²SCAN by independent particles, moved to HSE06's gap, without excitons, local fields, phonons or spin–orbit coupling", "program": "dft", "known_error": "We have no test on magnets, and in our tests on 54 other crystals with direct gaps over 1.2 eV, it missed the refractive index measured below the gap by 3% on average."}, "notes": ["Spin–orbit coupling, which is left out, splits a partly filled f shell, and may change the gap and this spectrum markedly.", "The onsets share the error of HSE06's gap. We have no test on such magnets, and in our tests on four magnetic dioxides of actinides HSE06 missed the measured gap by 0.3 eV on average.", "Coordinates of k are in the reciprocal axes of the conventional cell.", "The remaining notes are on the crystal's structure and ground state.", "Few compounds of Pa have been made, so a missing competing phase is likelier than usual.", "A partly filled 5f shell has several states in r²SCAN, and a calculation can end in one that is up to 0.1 eV per atom above the lowest, with another gap and another ranking of the magnetic orders.", "r²SCAN puts the filled 5f levels of protactinium too high and the empty ones too low, so the real gap may be much wider than r²SCAN's, as it was by 1.5 to 2 eV in our tests of three dioxides.", "With spin–orbit coupling a gap in r²SCAN is usually too narrow, so it needn't be nearer the real one than the gap without.", "r²SCAN can choose the wrong magnetic order, or give one to a crystal that really has none."], "caution": "Some of these results are doubtful; see the notes after them.", "structure": {"cell": {"a": 8.736, "b": 8.314, "c": 7.159, "beta": 125.01}, "sites": [["K", "2a", 0, 0, 0], ["K", "4b", 0.0035, 0.2661, 0.5261], ["Pa", "2a", 0.4599, 0, 0.9925], ["F", "2a", 0.1362, 0, 0.758], ["F", "2a", 0.3626, 0, 0.2266], ["F", "2a", 0.6452, 0, 0.8688], ["F", "4b", 0.1341, 0.3066, 0.244], ["F", "4b", 0.3678, 0.2233, 0.7738]], "relaxed_in": "r²SCAN", "starting_structure": "a calculated one from the Alexandria database"}, "values": {"refractive_index_at_long_wavelengths": 1.43, "electronic_permittivity": 2.04, "refractive_index_at_589_nm": 1.44, "birefringence_at_long_wavelengths": 0.006, "birefringence_at_589_nm": 0.006, "abbe_number": 51, "onset_of_direct_absorption_at_1_per_μm_eV": 3.34, "onset_above_band_gap_eV": 0.44, "onset_of_direct_absorption_at_10_per_μm_eV": 5.13, "direct_absorption_at_589_nm_per_μm": 0, "efficiency_of_an_ideal_solar_cell_0.5_μm_thick_by_direct_absorption_percent": 1.0}, "ground_state": {"method": "r²SCAN", "program": "dft", "energy_above_hull_meV_per_atom": 8, "magnetic_order": "ferromagnetic", "kind_of_order_is_decided_in_this_method": false}, "notes_on_the_results": {"notes": ["Every transition is moved up by 1.61 eV, which makes the least direct gap 3.02 eV, as in HSE06. The band gap in HSE06 is 2.90 eV, and without a phonon or the flip of a spin nothing is absorbed between the two.", "The transition across r²SCAN's least direct gap, at a point near k = (0, 0.57, 0), is forbidden or nearly so: its Kane energy 2|p|²/m is under 0.01 eV. No transition at that point up to 3.0 eV higher has a mean Kane energy of 1 eV.", "Direct absorption that is under 1 per μm, but can still matter in a thick piece, begins at the least direct gap of 3.02 eV.", "The polarisations' onsets lie close together: their spread, from where one reaches 1 per μm to where all do, is 0.06 eV.", "Up to 10 eV, the mean ε₂, smoothed by 0.1 eV, has peaks of 0.38 at 5.2 eV and 1.4 at 9.3 eV.", "Sunlight (AM1.5G) offers 2.4 mA/cm² above the band gap of 2.90 eV, of which a film 500 nm thick on a mirror, with no reflection at its front, absorbs 0.4 by direct transitions. With only the radiative loss of a perfect absorber with that gap, a film's efficiency would be 1.0%. That is as uncertain as the absorption near the edge.", "The shift exceeds the gap that it corrects, so the strength of the absorption near the edge is uncertain. Where that absorption is strong, the index is uncertain too, even at long wavelengths. In a magnet one shift for all transitions is crude, and those within an ion's own shell, which colour many such crystals, are missing. With Pa, spin–orbit coupling could lower the edge by anything from almost nothing to about 1.2 eV, and no value from this spectrum is corrected for that. If p, d or f levels of Pa form a band edge, spin–orbit coupling mixes them, which can brighten a weak or forbidden transition, though not one that parity forbids. r²SCAN misplaces the f levels of Pa, so the transitions from or to them are unreliable.", "The remaining notes are on the crystal's structure and ground state.", "The ground state's moments on protactinium are the spins alone, without the orbital moments that spin–orbit coupling brings. The real moments on protactinium, and their order, may be quite different, or they may vanish.", "The magnetic order is undecided, since the lowest states are too close to rank with confidence."]}, "run_times": {"this_property": ["HSE06 single point with band energies, 2 runs (11 atoms, 32 k-points, bands at 3 k-points, spin-polarised): 2.7 to 3.6 min each on 16 vCPUs (Intel Xeon).", "PBEsol+U single point, 2 runs (11 atoms, 12 k-points, spin-polarised): 10 to 14 s each on 4 vCPUs (Intel Xeon).", "PBEsol+U search for the lowest filling of the orbitals (11 atoms, 12 k-points, spin-polarised, light settings): 25 s on 4 vCPUs (Intel Xeon).", "r²SCAN single point with independent-particle optics, 2 runs (11 atoms, 200 k-points, spin-polarised): 85 s (1 k-point for the optics, 28 empty bands) and 5.8 min (54 empty bands, k·p interpolation between the k-points) on 16 vCPUs (Intel Xeon).", "Together these used 3.6 vCPU-hours."]}}